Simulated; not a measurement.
{"formula": "Tl2TiI2Br4", "space_group": "I4/mmm", "property": "orbital make-up of the electronic states", "method": {"name": "r²SCAN+rVV10, with Löwdin's projections of the states", "program": "our DFT code", "known_error": "In our tests on 61 crystals, our DFT code and VASP agreed within 0.05 eV on a centre and 1 point on a share nine times in ten, but another choice of orbitals often changes a share by 10 to 60% of itself, and typically moves a centre by 0.1 eV, or by 0.3 for an early metal's d and 0.7 for a metal's p."}, "notes": ["Our DFT code projects the states on free atoms' orbitals, made orthogonal by Löwdin's method, and our own script averages over energy, so counts and shares are approximate.", "A shell's centre is the mean energy of the middle 80% of its filled states, over all its element's atoms, and its marks are the means around their 10% and 90% points. Its count includes its share of the bonds, so a formally empty shell has one too.", "Energies are from the valence-band top, and states are counted down to −17 eV. A shell may have gaps between its marks, so its centre is a mean and needn't be a level. Weight in a distant band can pull a mark far out, and the centre too.", "The shares of the highest filled and the lowest empty state are means over any states that are degenerate with them. Those within 0.3 eV can differ, since a flatter band nearby can outweigh that state.", "The rest of the states lies in shells that aren't named, such as most elements' outer s, or in no orbital, as between the atoms. Most metals' empty p shells aren't projected on, so their neighbours' counts and shares take in part of that weight.", "These states are calculated without spin–orbit coupling, which would split Br 4p, I 5p and Tl 6p.", "The remaining notes are on the crystal's structure and ground state.", "The gap of a halide in r²SCAN+rVV10 is typically 25 to 35% too narrow, by our tests."], "structure": {"cell": {"a": 7.241, "c": 11.098}, "sites": [["Tl", "4d", 0, 0.5, 0.25], ["Ti", "2a", 0, 0, 0], ["I", "4e", 0, 0, 0.2509], ["Br", "8h", 0.2422, 0.2422, 0]], "relaxed_in": "r²SCAN+rVV10", "starting_structure": "a calculated one from the Alexandria database"}, "values": {"filled_shells": {"Tl 6s": {"electrons_per_atom": 2.0, "centre_eV": -4.13, "lower_mark_eV": -4.9, "upper_mark_eV": -1.4}, "Tl 6p": {"electrons_per_atom": 0.8, "centre_eV": null, "lower_mark_eV": null, "upper_mark_eV": -0.9}, "Ti 3d": {"electrons_per_atom": 2.5, "centre_eV": -2.73, "lower_mark_eV": null, "upper_mark_eV": -1.7}, "I 5p": {"electrons_per_atom": 5.2, "centre_eV": -1.58, "lower_mark_eV": -3.6, "upper_mark_eV": -0.5}, "Br 4p": {"electrons_per_atom": 5.3, "centre_eV": -2.16, "lower_mark_eV": -3.7, "upper_mark_eV": -0.7}}, "shares_within_0.3_eV_of_the_valence_band_top_percent": {"I 5p": 63, "Br 4p": 29, "Tl 6s": 5, "Tl 6p": 2, "the rest": 1}, "shares_within_0.3_eV_of_the_conduction_band_bottom_percent": {"Ti 3d": 82, "Br 4p": 10, "Tl 6p": 3, "I 5p": 3, "the rest": 1}, "shares_of_the_highest_filled_state_percent": {"I 5p": 67, "Br 4p": 26, "Tl 6s": 6}, "shares_of_the_lowest_empty_state_percent": {"Ti 3d": 85, "Br 4p": 10, "Tl 6p": 4, "the rest": 1}}, "ground_state": {"method": "r²SCAN+rVV10", "program": "our DFT code", "energy_above_hull_meV_per_atom": 13, "magnetic_order": "none"}, "notes_on_the_results": {"notes": ["Part of Tl 6p lies far down, among the s bands, which pull its lower mark down to −13.6 eV, and can pull its centre too, which comes out at −4.18 eV, so neither is given as a value.", "Part of Ti 3d lies far down, among the s bands, which pull its lower mark down to −6.5 eV, so that isn't given as a value."]}, "run_times": {"this_property": ["Our DFT code, r²SCAN+rVV10 single point with density of states (9 atoms, 5×5×5 k-mesh, 10×10×10 k-mesh for the density of states): 23 s on 16 vCPUs (Intel Xeon)."]}}